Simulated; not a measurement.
{"film": "amorphous In–Ga–Zn oxide (In:Ga:Zn = 2:3:1)", "defect": "one added H", "method": "Plane-wave PAW DFT in VASP 6.6.1, with the potentials In_d, Ga_d_GW, Zn, O and H, at 450 eV, in a periodic amorphous cell of about 72 metal atoms, made self-consistent at the one k-point (¼, ¼, ¼). Each run begins with a rough one in PBEsol, which in a charged cell gives a BRMIX warning, as it starts from neutral atoms. Every run is a single point at a structure that r²SCAN relaxed in our DFT code, in a cell that a learned potential had quenched. A defect's structure is a minimum from a search about one site. It needn't be the lowest there, nor its charge the stable one. The cell has one defect for about 100 O, and a uniform background cancels any charge. Its O are matched to the perfect film's by the least movement, which also names any vacant site, and a distance from the defect is from the nearest of that site and its H. r²SCAN and LAK are meta-GGAs, and HSE06 is a screened hybrid. A quadrupole coupling, as NMR sees it, is C_Q = eQV_zz/h, where V_zz is the largest principal value in size of the electric field gradient at the nucleus, with the atoms at rest and no spin. η is that tensor's asymmetry, from 0 to 1, and near 1 the sign of C_Q means little. Q is 2.85783 for ²H, −25.58 for ¹⁷O, 772 for ¹¹⁵In, 107 for ⁷¹Ga and 122 for ⁶⁷Zn, in mb (Pyykkö, Mol. Phys. 116, 1328, 2018), the last good to 8%. The cores are frozen, so their polarisation is left out. The atoms described are any H, any hydroxyl's O, the nearest metal to any H on metal and, where electrons are trapped, the nearby metal or pair of metals whose spheres gain most s electrons in r²SCAN. Beside an H, those must also match the metals that hold the electrons in our DFT code. If that leaves no O or no metal, the most changed one is added, which is that within 4 Å whose 1s level the defect moves most, up or down. In, Ga and Zn count as bonded to O within 2.65, 2.35 and 2.5 Å, and to H within 2.45, 2.2 and 2.25, and H to O within 1.3.", "film's_making": "The film is modelled by 8 cubic, periodic and stoichiometric cells of 174 atoms, with no surface and no hydrogen of their own. A learned potential cooled each from a melt, at 10 K/ps from 1,900 to 700 K, at no pressure. r²SCAN relaxed the cells to zero pressure, though a cube keeps a shear stress of about 1 GPa, and aged them: it put a vacancy (neutral, and +2) or a proton at each O, or a hydride beside each metal atom, relaxed, undid that and relaxed again, and kept any form that was over 0.04 eV lower with no O–O or metal–metal bond. A wider search can still find lower ones. A sputtered or ALD film isn't made so, and its structure may differ.", "known_errors": "Against PySCF's r²SCAN with all electrons in 11 small molecules, the gradients at In, Ga and Zn were on average 10 to 12% too small with the usual potentials, and 2 to 4% with semicore ones, which free the next s and p shells. With either they were about 4% too small at O, and 3% too large at H. In four cells of amorphous InGaZnO₄, semicore potentials raised In's by 10%, Ga's by 9% and Zn's by 4%. No value here is corrected for that. In five defects' cells with the usual potentials, a cutoff of 600 eV or four k-points moved an element's in r²SCAN by under 1% on average. No larger cell was tried, and no second code has repeated a film.", "lab_check": "Against seven measured couplings of Zn, Ga and O in crystalline oxides and hydroxides, r²SCAN's median miss was 20%, which misses our bar of 15%, LAK's 20% and HSE06's 18%. r²SCAN's were 20 to 26% too small at three Ga, 43% at the one Zn, and up to 17% too large at three O. With semicore potentials, which we tried afterwards, its median miss was 18%. We found none at In or H, or in a film.", "series": "Quadrupole couplings: added H atoms in amorphous In–Ga–Zn oxide (In:Ga:Zn = 2:3:1)", "cell": {"name": "cell 4, site 163", "atoms_with_no_defect": "In24 Ga36 Zn12 O102", "side_Å": 13.04, "film's_density_g/cm³": 5.81}, "charge": "−1", "hydrogen_is": "a hydroxyl", "atoms_within_4_Å_of_the_defect_or_described_below,_by_their_numbers_in_this_cell,_xyz_in_Å": "H 174: 0.00 0.00 0.00; O 163: 0.92 -0.40 -0.07; O 79: -1.63 0.36 0.23; Ga 28: -1.66 -1.37 0.92; Zn 68: 1.84 0.30 -1.63; O 142: -0.32 -1.00 2.31; In 0: 1.94 -0.36 1.70; O 173: -0.90 -2.42 -0.41; O 111: 0.39 -0.14 -2.91; Ga 27: -2.10 1.82 1.27; In 19: 1.10 -2.81 -0.77; O 128: 2.22 2.04 -0.89; Ga 52: -0.54 1.47 -2.90; O 108: -0.37 2.92 -1.81; O 127: -1.02 1.78 2.81; Ga 54: 0.96 3.30 -0.63; O 149: 0.06 3.52 0.97; O 105: 2.83 -1.77 -1.53; O 162: 2.43 -2.71 0.96; Ga 56: -1.15 0.12 3.60; O 157: 2.37 1.45 2.80; Ga 25: -1.74 -2.92 -2.02; Ga 59: -2.59 -3.08 2.31", "about_this_form": ["Its H is bonded as at charge +1, and metals nearby trap the two further electrons. Except in Ga-rich films with no In, such forms nearly always lie over their site's form at +1 in HSE06, even with the Fermi level at the conduction edge.", "The film doesn't go back once this defect is undone, so its changes include a lasting rearrangement."], "nuclei": [{"nucleus": "²H of atom 174", "is": "a hydroxyl's H", "neighbours_(and_how_many_O_each_metal_has)": "nearest O at 1.004 and 1.68 Å; its O has Zn at 1.94 Å (5 O), In at 2.05 Å (6 O), In at 2.52 Å (6 O)", "C_Q_MHz": {"r²SCAN": 0.18, "LAK": 0.177, "HSE06": 0.18}, "η": {"r²SCAN": 0.05, "LAK": 0.05, "HSE06": 0.05}}, {"nucleus": "¹⁷O of atom 163", "is": "a hydroxyl's O", "neighbours_(and_how_many_O_each_metal_has)": "Zn at 1.94 Å (5 O), In at 2.05 Å (6 O), In at 2.52 Å (6 O); H at 1.004 Å", "from_the_defect_Å": 1.0, "in_the_perfect_film": "Ga at 1.89 Å (4 O), In at 2.03 Å (5 O), Zn at 2.07 Å (5 O), In at 2.24 Å (5 O)", "moved_from_there_Å": 0.59, "in_the_perfect_film_in_r²SCAN": {"C_Q_MHz": 2.96, "η": 0.89}, "C_Q_MHz": {"r²SCAN": -4.88, "LAK": -5.1, "HSE06": -4.92}, "η": {"r²SCAN": 0.9, "LAK": 0.81, "HSE06": 0.93}}, {"nucleus": "⁷¹Ga of atom 59", "is": "a metal with a share of the trapped electrons", "neighbours": "O at 1.87, 1.91 and 1.94 Å; nearest metal Ga at 2.39 Å", "from_the_defect_Å": 4.64, "in_the_perfect_film": "O at 1.84, 1.86, 1.86 and 1.87 Å; nearest metal Ga at 3.02 Å", "moved_from_there_Å": 0.21, "s_electrons_gained_in_r²SCAN": 0.14, "in_the_perfect_film_in_r²SCAN": {"C_Q_MHz": 7.9, "η": 0.39}, "C_Q_MHz": {"r²SCAN": -27.0, "LAK": -28.5, "HSE06": -28.2}, "η": {"r²SCAN": 0.47, "LAK": 0.45, "HSE06": 0.46}}, {"nucleus": "⁷¹Ga of atom 28", "is": "a metal with a share of the trapped electrons", "neighbours": "O at 1.86, 1.87 and 1.97 Å; nearest metal Ga at 2.39 Å", "from_the_defect_Å": 2.34, "in_the_perfect_film": "O at 1.81, 1.84, 1.89 and 1.89 Å; nearest metal Ga at 2.98 Å", "moved_from_there_Å": 1.02, "s_electrons_gained_in_r²SCAN": 0.09, "in_the_perfect_film_in_r²SCAN": {"C_Q_MHz": -21.1, "η": 0.64}, "C_Q_MHz": {"r²SCAN": -26.1, "LAK": -27.3, "HSE06": -27.5}, "η": {"r²SCAN": 0.85, "LAK": 0.83, "HSE06": 0.83}}], "other_atoms_within_4_Å": {"columns": "the atom (and its neighbours), its distance from the defect in Å, C_Q in MHz in the perfect film in r²SCAN, the same here in r²SCAN, LAK and HSE06, and η here in r²SCAN", "rows": ["O 79 (Ga2, was Ga3) 1.68 4.95 -4.40 -4.21 -4.57 0.89", "Zn 68 (5 O) 2.48 14.3 30.6 31.1 30.7 0.17", "O 142 (In2Ga2, was Ga3) 2.54 5.65 2.50 2.38 2.54 0.72", "In 0 (6 O, was 5 O) 2.61 -302 -315 -313 -330 0.64", "O 173 (InGa2) 2.62 4.69 5.90 5.51 6.12 0.19", "O 111 (Ga2Zn) 2.94 5.43 -5.44 -5.24 -5.58 0.84", "Ga 27 (4 O, was 5 O) 3.06 -11.2 9.2 9.3 9.3 0.97", "In 19 (6 O, was 5 O) 3.12 326 183 181 195 0.91", "O 128 (GaZn2, was InGaZn2) 3.14 -2.65 3.85 3.56 4.02 0.96", "Ga 52 (4 O, was 5 O) 3.30 21.2 24.1 24.2 25.0 0.28", "O 108 (Ga2) 3.46 -5.17 -5.95 -5.67 -6.13 0.74", "O 127 (InGa2) 3.48 1.95 5.14 4.74 5.39 0.32", "Ga 54 (4 O) 3.49 -11.6 24.6 24.7 25.6 0.22", "O 149 (InGa2, was InGa3) 3.65 2.13 5.80 5.52 5.97 0.11", "O 105 (In2GaZn) 3.67 1.89 2.66 2.39 2.89 0.68", "O 162 (In3Ga, was In2Ga) 3.76 4.50 2.91 2.80 2.98 0.54", "Ga 56 (4 O, was 5 O) 3.78 19.7 19.7 19.7 20.2 0.34", "O 157 (In4) 3.95 -3.40 3.38 3.20 3.52 0.92", "Ga 25 (5 O) 3.95 12.5 12.9 12.9 13.3 0.19"]}, "run_times": ["r²SCAN ground state, with core levels and field gradients, in VASP, 2 runs (174 to 175 atoms): 490 to 665 s each on 16 vCPUs (AMD EPYC, Intel Xeon).", "LAK ground state, with core levels and field gradients, in VASP (175 atoms): 855 s on 16 vCPUs (AMD EPYC).", "HSE06 ground state, with core levels and field gradients, in VASP (175 atoms): 3,536 s on 16 vCPUs (AMD EPYC)."]}